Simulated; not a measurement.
{"formula": "ZnMnS2", "space_group": "P3m1", "property": "surface energy and band edges", "of": {"face": "(1 0 -1 0)", "terminations": ["MnS, with ZnS at 1.11 Å beneath it as cut", "ZnS, with MnS at 1.11 Å beneath it as cut"]}, "method": {"name": "r²SCAN on a slab, with HSE06 for the band edges that are marked so", "program": "dft", "known_error": "Magnets with a gap are untested, and on ten faces of other crystals ionisation energies were on average 0.8 eV too low in r²SCAN and 0.4 eV off in HSE06, and up to 1.7 and 1.1 too low."}, "notes": ["The slab was started in the crystal's magnetic order, and no other was tried at the face.", "The moments are sizes, for each element's outermost atoms, however deep those lie. Each is within a sphere whose radius is about 0.4 of its atom's shortest bond, so a change in that bond at the face changes the value by that alone.", "The cut breaks 4.1 Mn–S (2.40 Å) and 4.1 Zn–S (2.35 Å) bonds per nm², for the two new faces together.", "The slab's two sides differ, so its energy and stress are their means, and any pair of numbers is in the order of the terminations.", "The slab's atoms weren't shaken in DFT, so any distortion that orders the orbitals at the face may have been missed. In our tests with a U on six faces whose ions have a choice of orbitals, shaking lowered two surface energies, by 12 and 23%.", "The slab is bare and stoichiometric. A learned potential (PET-OMat) chose its cut and starting positions, from which r²SCAN relaxed it, with its middle held. A reconstruction may have been missed.", "The remaining notes are on the crystal's structure and ground state.", "r²SCAN can choose the wrong magnetic order, or give one to a crystal that really has none."], "caution": "The crystal's structure or ground state is in some doubt; see the notes after the results.", "values": {"mean_surface_energy_J_per_m2": 0.53, "ionisation_energy_eV": [5.85, 6.04], "electron_affinity_eV": [3.46, 3.65], "ionisation_energy_hse06_eV": [6.47, 6.75], "electron_affinity_hse06_eV": [3.18, 3.46], "mean_tensile_surface_stress_averaged_over_directions_N_per_m": 0.1, "outer_atoms_move_out_from_slab_middle_A": [{"S": 0.07, "Mn": -0.45}, {"Zn": -0.56, "S": 0.21}], "moment_within_spheres_of_topmost_atoms_μB": [{"Mn": 4.06}, {"Mn": 4.12}], "their_moment_within_spheres_in_the_crystal_μB": [{"Mn": 4.11}, {"Mn": 4.11}]}, "structure": {"cell": {"a": 3.851, "c": 6.393}, "sites": [["Zn", "1a", 0, 0, 0], ["Mn", "1b", "1/3", "2/3", 0.4988], ["S", "1a", 0, 0, 0.6338], ["S", "1b", "1/3", "2/3", 0.1204]], "relaxed_in": "r²SCAN", "starting_structure": "a calculated one from the Materials Project", "slab": {"atoms": 48, "thickness_A": 20.0, "surface_cell": {"a": 6.39, "b": 7.69, "gamma": 90.0}}}, "ground_state": {"method": "r²SCAN", "program": "dft", "energy_above_hull_meV_per_atom": 17, "magnetic_order": "antiferromagnetic"}, "notes_on_the_results": {"notes": ["The remaining notes are on the crystal's structure and ground state.", "A non-collinear magnetic order, of which none was calculated, is likely to be lower.", "In its magnetic order, a distortion strains the crystal by up to 0.2% and shifts atoms by up to 0.02 Å, which is averaged out in the structure that is given.", "Without a U, the gap in r²SCAN of a compound with moments on an open d shell can be several times too narrow."]}, "run_times": {"this_property": ["The learned potential PET-OMat, first guess at the structure, which DFT may not use (16 atoms): 10 s on 4 vCPUs (AMD EPYC).", "The learned potential PET-OMat, screening and relaxations of candidate slabs, 5 runs: from 35 s (at most 96 atoms, 1 face) to 8.4 min (at most 96 atoms, 11 faces) on 16 vCPUs (AMD EPYC), summing to 14 min.", "r²SCAN relaxation in a fixed cell, 6 runs (9 k-points, spin-polarised, cell with vacuum): from 30 s (32 atoms, 4 steps) to 71 s (48 atoms, 5 steps) on 16 vCPUs (AMD EPYC), summing to 4.4 min.", "r²SCAN single point, 17 runs (spin-polarised): from 9 s (16 atoms, 54 k-points) to 13 min (96 atoms, 30 k-points, cell with vacuum) on 16 vCPUs (AMD EPYC), summing to 31 min.", "r²SCAN single point, 4 runs (spin-polarised): from 18 s (16 atoms, 36 k-points) to 39 s (32 atoms, 4 k-points, cell with vacuum) on 4 vCPUs (AMD EPYC), summing to 1.8 min.", "r²SCAN single point with band energies, 3 runs (48 atoms, 12 k-points, bands at 20 k-points, spin-polarised, cell with vacuum): 1.7 to 1.9 min each on 16 vCPUs (AMD EPYC), summing to 5.3 min.", "r²SCAN single point with band energies (16 atoms, 24 k-points, bands at 1 k-point, spin-polarised): 16 s on 4 vCPUs (AMD EPYC).", "HSE06 single point with band energies (16 atoms, 24 k-points, bands at 2 k-points, spin-polarised): 63 s on 16 vCPUs (AMD EPYC).", "HSE06 single point, 3 runs (32 atoms, 4 k-points, spin-polarised, cell with vacuum): 39 to 60 s each on 16 vCPUs (AMD EPYC), summing to 2.6 min.", "Together these used 16 vCPU-hours.", "These runs were for 6 cuts of its faces together."]}}